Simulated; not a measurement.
{"formula": "CaCu2O4", "space_group": "Pmna", "property": "quasiparticle band gap", "method": {"name": "G₀W₀ from r²SCAN with the DFT code's correction for the incomplete basis, without phonons or spin–orbit coupling, but for the values that name the coupling", "program": "The DFT code, with the basis correction from", "known_error": "In our tests on 40 compounds of Cu, G₀W₀ from r²SCAN with the basis correction and the self-energy's diagonal alone missed 26 measured band gaps by 0.3 eV on average (by 14% in the median) and by 0.8 at worst, and was too wide in 6 and too narrow in 20. It lay from 0.19 eV below to 0.78 eV above the 14 measured optical gaps, which excitons can lower, and differed from them by 7% in the median. Spin–orbit coupling was included in those tests."}, "notes": ["For the gap with spin–orbit coupling, each band edge is moved as the coupling moves it in r²SCAN.", "Excitons absorb light below this gap: by some tens of meV in a covalent semiconductor, by up to several tenths of an eV in an oxide, and by 1 to 4 eV where molecular ions or separate groups, such as NO₂⁻ or VO₄³⁻, hold them.", "Coordinates of k are in the reciprocal axes of the conventional cell."], "caution": "Some of these results are doubtful; see the notes after them.", "structure": {"cell": {"a": 5.255, "b": 3.939, "c": 8.232}, "sites": [["Ca", "2a", 0, 0, 0], ["Cu", "4h", 0, 0.3242, 0.3596], ["O", "4f", 0.2681, 0.5, 0], ["O", "4g", 0.25, 0.0998, 0.25]], "relaxed_in": "r²SCAN", "starting_structure": "a calculated one from the Alexandria database"}, "values": {"band_gap_eV": 2.18, "gap_type": "indirect", "valence_top_at": "zone-boundary point k = (0, 0.5, 0)", "conduction_bottom_at": "near k = (0.4, 0, 0)", "least_direct_gap_eV": 2.25, "least_direct_gap_at": "near k = (0.4, 0, 0)", "numerical_error_eV": 0.25, "quasiparticle_weight_at_valence_top": 0.67, "quasiparticle_weight_at_conduction_bottom": 0.67, "gap_between_the_same_states_in_r²SCAN_eV": 1.33, "gap_between_the_same_states_with_bare_exchange_eV": 10.2, "band_gap_with_spin_orbit_eV": 2.18, "least_direct_gap_with_spin_orbit_eV": 2.24}, "ground_state": {"method": "r²SCAN", "program": "dft", "energy_above_hull_meV_per_atom": 47, "band_gap_eV": 1.16, "magnetic_order": "none"}, "notes_on_the_results": {"notes": ["In r²SCAN the valence-band top is at the zone-boundary point k = (0.5, 0, 0), where G₀W₀'s band is too near its own top to tell which is higher.", "In r²SCAN, G₀W₀'s two edge states lie 0.16 eV farther apart than r²SCAN's own band edges.", "On 96 k-points, with the screening and the empty bands cut off at 100 eV, G₀W₀'s gap is an unconverged 2.40 eV between the final edge states. Extrapolating the mesh, from 32 and 96 points, changes that by 0.00 eV. The DFT code's own correction for the incomplete basis, taken from two further runs on that finer mesh, one without it and one with it and with the program's own choice of bands and screening cutoff, changes it by −0.22 eV. The numerical error is about ±0.25 eV, mostly from the basis. The basis's share of that error isn't measured for this crystal, but is taken as 40% of the correction, and at least 0.25 eV.", "The compact d levels of Cu converge very slowly with the basis in GW, so where they form a band edge, the gap rests on the DFT code's correction for that basis, and may be off by a few tenths of an eV.", "Spin–orbit coupling changes r²SCAN's gap by under 0.02 eV.", "As is usual, this G₀W₀ takes only the self-energy's diagonal, and linearises the quasiparticle equation. The weights Z are from the runs without the basis correction.", "The DFT code gives the quasiparticle levels and their correction for the basis, and our own scripts extrapolate them in k-points and interpolate them onto a denser mesh of k-points.", "The remaining notes are on the crystal's structure and ground state.", "The crystal lies 47 meV per atom above another structure of this formula, one from the Materials Project in space group I4_1/a."]}, "run_times": {"this_property": ["G₀W₀@r²SCAN quasiparticle energies with their ground state (14 atoms, 32 k-points, 459 bands, 100 eV screening cutoff): 36 s on 4 vCPUs (AMD EPYC).", "G₀W₀@r²SCAN quasiparticle energies with their ground state (14 atoms, 96 k-points, 459 bands, 100 eV screening cutoff): 56 s on 16 vCPUs (AMD EPYC).", "r²SCAN single point with band energies, 2 runs (14 atoms, 48 k-points): 6 s (bands at 28 k-points) and 7 s (bands at 2 k-points) on 4 vCPUs (AMD EPYC).", "G₀W₀@r²SCAN quasiparticle energies without the basis correction, with their ground state (14 atoms, 96 k-points, 459 bands, 100 eV screening cutoff): 3.5 min on 4 vCPUs (Intel Xeon).", "G₀W₀@r²SCAN quasiparticle energies with the basis correction, with their ground state (14 atoms, 96 k-points, 319 bands, 100 eV screening cutoff): 3.5 min on 4 vCPUs (Intel Xeon).", "r²SCAN+SOC single point with band energies (14 atoms, 48 k-points, with a search for the band edges over many further k-points): 11 s on 16 vCPUs (AMD EPYC).", "Together these used 49 vCPU-minutes."]}}